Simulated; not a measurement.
{"formula": "SrHf15O31", "space_group": "P1", "property": "elastic stiffness", "method": {"name": "r²SCAN, from the stresses under strains of about 1% with the atoms relaxed, at 0 K", "program": "dft", "known_error": "In our tests of r²SCAN on semiconductors and insulators without moments, the bulk modulus was typically 6% from the measured one (167 crystals), and the shear modulus 4%, mostly too high (57)."}, "notes": ["The constants are the independent ones, in Voigt's notation, with x along a and y in the plane of a and b.", "The first three moduli are a polycrystal's, as Hill's means of Reuss's and Voigt's bounds, and they give the sound speeds and the Debye temperature. The hydrostatic bulk modulus is a single crystal's, in the limit of zero pressure. The minimum conductivity is Cahill's estimate of what vibrations alone would carry in the same solid fully disordered, at high temperature, and isn't the crystal's.", "An elastically stable crystal can still have unstable vibrations.", "The values leave out spin–orbit coupling.", "The remaining notes are on the crystal's structure and ground state.", "The gap in r²SCAN is typically 20 to 30% too narrow, by our tests."], "structure": {"cell": {"a": 6.851, "b": 7.955, "c": 10.365, "alpha": 90.05, "beta": 90.13, "gamma": 92.01}, "sites": [["Sr", "1a", 0.001, 0.0013, -0.0016], ["Hf", "1a", 0.0034, 0.0113, 0.5029], ["Hf", "1a", 0.0167, 0.443, 0.4629], ["Hf", "1a", 0.0172, 0.4473, 0.9665], ["Hf", "1a", 0.2492, 0.7626, 0.7147], ["Hf", "1a", 0.2622, 0.197, 0.2518], ["Hf", "1a", 0.2687, 0.1976, 0.7559], ["Hf", "1a", 0.2762, 0.758, 0.2232], ["Hf", "1a", 0.4928, 0.5069, 0.5105], ["Hf", "1a", 0.5, 0.5141, 0.0007], ["Hf", "1a", 0.5124, 0.9444, 0.9618], ["Hf", "1a", 0.5205, 0.9523, 0.4665], ["Hf", "1a", 0.7464, 0.2577, 0.2114], ["Hf", "1a", 0.7491, 0.6757, 0.2657], ["Hf", "1a", 0.7551, 0.2618, 0.7155], ["Hf", "1a", 0.7658, 0.6906, 0.7516], ["O", "1a", 0.0386, 0.6345, 0.3113], ["O", "1a", 0.0437, 0.2635, 0.1207], ["O", "1a", 0.0465, 0.6241, 0.8206], ["O", "1a", 0.0511, 0.2423, 0.6054], ["O", "1a", 0.2068, 0.6084, 0.07], ["O", "1a", 0.2145, 0.585, 0.5687], ["O", "1a", 0.2177, 0.9601, 0.3604], ["O", "1a", 0.2497, 0.967, 0.8481], ["O", "1a", 0.2932, 0.3792, 0.3924], ["O", "1a", 0.2964, 0.9766, 0.1198], ["O", "1a", 0.2961, 0.9936, 0.6005], ["O", "1a", 0.2979, 0.3695, 0.9039], ["O", "1a", 0.4514, 0.7003, 0.8575], ["O", "1a", 0.4643, 0.3425, 0.1496], ["O", "1a", 0.4675, 0.335, 0.6486], ["O", "1a", 0.4764, 0.712, 0.363], ["O", "1a", 0.5429, 0.1312, 0.3309], ["O", "1a", 0.5431, 0.7386, 0.6131], ["O", "1a", 0.5504, 0.736, 0.1199], ["O", "1a", 0.5591, 0.1332, 0.8294], ["O", "1a", 0.6946, 0.0745, 0.088], ["O", "1a", 0.7172, 0.463, 0.3674], ["O", "1a", 0.7211, 0.0821, 0.5746], ["O", "1a", 0.7218, 0.4656, 0.8645], ["O", "1a", 0.7632, 0.8519, 0.8936], ["O", "1a", 0.7919, 0.4977, 0.1078], ["O", "1a", 0.795, 0.4867, 0.6045], ["O", "1a", 0.7995, 0.8773, 0.3844], ["O", "1a", 0.9664, 0.8358, 0.6448], ["O", "1a", 0.968, 0.2137, 0.357], ["O", "1a", 0.9809, 0.2311, 0.8448]], "relaxed_in": "r²SCAN", "starting_structure": "a calculated one from the Open Quantum Materials Database"}, "values": {"bulk_modulus_GPa": 199, "shear_modulus_GPa": 86.7, "young_modulus_GPa": 227, "poisson_ratio": 0.31, "elastically_stable": true, "elastic_constants_GPa": {"C11": 295, "C12": 138, "C13": 160, "C22": 260, "C23": 155, "C33": 360, "C44": 109, "C55": 83.2, "C66": 100, "C14": 4.6, "C15": 6.9, "C16": 25.7, "C24": 14.6, "C25": 4.7, "C26": -1.3, "C34": 6.7, "C35": 8.8, "C36": -0.4, "C45": 13.3, "C46": 1.6, "C56": 9.6}, "density_g_per_cm3": 9.59, "hydrostatic_bulk_modulus_GPa": 195, "bulk_modulus_bounds_GPa": [195, 202], "shear_modulus_bounds_GPa": [84.1, 89.3], "universal_anisotropy_index": 0.34, "bulk_over_shear_modulus": 2.29, "young_moduli_along_x_y_z_GPa": [192, 170, 239], "linear_compressibilities_along_x_y_z_per_TPa": [1.82, 2.33, 0.98], "longitudinal_sound_speed_km_per_s": 5.72, "transverse_sound_speed_km_per_s": 3.01, "mean_sound_speed_km_per_s": 3.36, "debye_temperature_K": 437, "minimum_lattice_thermal_conductivity_W_per_m_K": 1.2}, "ground_state": {"method": "r²SCAN", "program": "dft", "energy_above_hull_meV_per_atom": 69, "magnetic_order": "none"}, "run_times": {"this_property": ["r²SCAN relaxation in a fixed cell for the elastic constants, 12 runs (47 atoms, 36 k-points): from 77 s to 2.7 min (both of those: 5 steps) on 16 vCPUs, summing to 24 min.", "r²SCAN relaxation in a fixed cell for the elastic constants (47 atoms, 36 k-points, 6 steps): 8 s on one H100 GPU.", "Together these used 6.4 vCPU-hours and 8 s of an H100."]}}